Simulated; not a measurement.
{"formula": "LiSc2SbO6", "space_group": "R3", "property": "band gap", "method": {"name": "HSE06, without phonons or spin–orbit coupling, but for the values that name the coupling", "program": "dft", "known_error": "In our tests on crystals other than halides to which it gave 4 to 6 eV, HSE06 missed 14 measured band gaps by 0.4 eV on average, nearly always too narrow, and 28 edges of absorption by as much, either way."}, "notes": ["HSE06's band edges were sought on its k-mesh, at points where the ground state's bands lie at or near their edges, and where its own levels pointed to a narrower gap. So a place that symmetry doesn't fix is usually taken from those bands, and is only rough.", "The change that spin–orbit coupling makes to the gap is from HSE06 made self-consistent with it.", "Coordinates of k are in the reciprocal axes of the conventional cell."], "values": {"band_gap_eV": 5.65, "gap_type": "indirect", "valence_top_at": "near k = (0, 0, 0.53)", "conduction_bottom_at": "Γ", "least_direct_gap_eV": 5.7, "least_direct_gap_at": "Γ", "band_gap_with_spin_orbit_eV": 5.65, "least_direct_gap_with_spin_orbit_eV": 5.69}, "structure": {"cell": {"a": 5.279, "c": 14.368}, "sites": [["Li", "3a", 0, 0, 0], ["Sc", "3a", 0, 0, 0.2277], ["Sc", "3a", 0, 0, 0.7328], ["Sb", "3a", 0, 0, 0.5299], ["O", "9b", 0.0024, 0.3533, 0.7974], ["O", "9b", 0.0493, 0.6766, 0.289]], "relaxed_in": "r²SCAN", "starting_structure": "a calculated one from the Alexandria database"}, "ground_state": {"method": "r²SCAN", "program": "dft", "energy_above_hull_meV_per_atom": 42, "band_gap_eV": 4.54, "band_gap_with_spin_orbit_eV": 4.54, "magnetic_order": "none"}, "notes_on_the_results": {"notes": ["At their nearest, the two edges' k-points lie 0.23 Å⁻¹ apart."]}, "run_times": {"this_property": ["HSE06 single point with band energies, 2 runs (10 atoms, 50 k-points): 13 s (bands at 5 k-points) and 16 s (bands at 2 k-points) on 16 vCPUs (Intel Xeon).", "HSE06+SOC single point with band energies (10 atoms, 50 k-points, bands at 2 k-points): 1.8 min on 16 vCPUs (Intel Xeon).", "Together these used 36 vCPU-minutes."]}}